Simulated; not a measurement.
{"formula": "NaNiCl4", "space_group": "P-1", "property": "band gap", "method": {"name": "HSE06, without phonons or spin–orbit coupling", "program": "dft", "known_error": "In our tests on 44 magnetic insulators of 3d metals, HSE06 missed the measured gap, mostly an edge of absorption, by 0.7 eV on average, and was usually too wide."}, "notes": ["Whether the gap is direct is judged in the zone of the magnetic cell, which is twice as large as the crystal's primitive cell and folds its bands.", "HSE06 can hold up moments and open a false gap in a compound that is really a metal, as many with one d electron or a mixed valence are.", "The remaining notes are on the crystal's structure and ground state.", "r²SCAN+U+rVV10 can choose the wrong magnetic order, or give one to a crystal that really has none."], "values": {"band_gap_eV": 1.21, "gap_type": "direct", "least_direct_gap_eV": 1.21, "sizes_of_the_largest_moments_within_atomic_spheres_μB": {"Ni": 1.12, "Cl": 0.1}}, "structure": {"cell": {"a": 3.588, "b": 5.81, "c": 6.701, "alpha": 107.06, "beta": 90.03, "gamma": 101.81}, "sites": [["Na", "1a", 0, 0, 0], ["Ni", "1f", 0.5, 0, 0.5], ["Cl", "2i", 0.1326, 0.2386, 0.4184], ["Cl", "2i", 0.4134, 0.7508, 0.1698]], "relaxed_in": "r²SCAN+U+rVV10 (U = 2.4 eV on Ni)", "starting_structure": "a calculated one from the Alexandria database"}, "ground_state": {"method": "r²SCAN+U+rVV10", "program": "dft", "energy_above_hull_meV_per_atom": 132, "band_gap_eV": 0.38, "magnetic_order": "antiferromagnetic"}, "run_times": {"this_property": ["HSE06 single point with band energies (12 atoms, 36 k-points, bands at 8 k-points, spin-polarised): 27 s on 16 vCPUs (Intel Xeon)."]}}